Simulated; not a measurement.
{"formula": "BaGe4O9", "space_group": "P321", "property": "relaxed structure and formation energy", "method": {"name": "r²SCAN", "program": "dft", "known_error": "On oxides and halides in our tests, it missed measured formation enthalpies by 0.07 eV per atom and volumes by 1% on average. Its competing phases and elements may have used one too. Put on one zero, their energies agreed within 0.13 meV per atom in nine of ten, but about one magnetic run in fifty ended in another state."}, "notes": ["A learned potential took the relaxation's first steps, and DFT finished it. No distortion of lower symmetry was looked for, except any that an order of spins or orbitals brings, so the crystal may be unstable against one.", "The hull is built from a list of measured and predicted phases of these elements, in the same method. Most of those were relaxed by a learned potential and then loosely by DFT, which in a few left the potential's cell as it was.", "A label such as Ge1 counts that element's sites, in the structure's order.", "The formation energy is relative to bcc Ba, diamond Ge and O₂ molecules.", "Our list of phases has no other structure of this formula, so none was compared.", "The gap in r²SCAN is typically 20 to 30% too narrow, by our tests."], "structure": {"cell": {"a": 11.649, "c": 4.755}, "sites": [["Ba", "3e", 0.332, 0, 0], ["Ge", "1a", 0, 0, 0], ["Ge", "2d", "1/3", "2/3", 0.1011], ["Ge", "3f", 0.821, 0, 0.5], ["Ge", "6g", 0.1498, 0.6625, 0.5916], ["O", "3f", 0.5179, 0, 0.5], ["O", "6g", 0.0636, 0.1518, 0.2352], ["O", "6g", 0.1115, 0.7868, 0.6916], ["O", "6g", 0.182, 0.5885, 0.8752], ["O", "6g", 0.2502, 0.5137, 0.3256]], "relaxed_in": "r²SCAN", "before_relaxation": {"source": "a calculated one from the Materials Project", "space_group": "P321", "cell": {"a": 11.672, "c": 4.763}, "sites": [["Ba", "3e", 0.3321, 0, 0], ["Ge", "1a", 0, 0, 0], ["Ge", "2d", "1/3", "2/3", 0.0991], ["Ge", "3f", 0.8211, 0, 0.5], ["Ge", "6g", 0.15, 0.6627, 0.5901], ["O", "3f", 0.5179, 0, 0.5], ["O", "6g", 0.0635, 0.1517, 0.2351], ["O", "6g", 0.1119, 0.7869, 0.6905], ["O", "6g", 0.1824, 0.5884, 0.8731], ["O", "6g", 0.2502, 0.5137, 0.3233]]}}, "values": {"formation_energy_eV_per_atom": -2.097, "energy_above_hull_meV_per_atom": 0, "cohesive_energy_eV_per_atom": 5.18, "band_gap_eV": 4.04, "gap_is_direct": true, "least_direct_gap_eV": 4.04, "density_g_per_cm3": 5.1, "volume_Å3_per_atom": 13.31, "magnetic_order": "none", "dimensions_of_bonding": 3, "is_polar": false, "nearest_neighbours_Å": {"Ge–O": 1.74, "Ba–O": 2.73}, "neighbours": {"Ba": "10 O at 2.73 to 3.22 Å", "Ge1": "6 O at 1.90 Å [GeO₆ octahedron, angles 85 to 97°]", "Ge2": "6 O (3 at 1.87 and 3 at 1.88 Å) [GeO₆ octahedron]", "Ge3 and Ge4": "4 O at 1.74 to 1.79 Å [GeO₄ tetrahedron, angles 94 to 124°]", "O1": "2 Ge at 1.77 Å (125° apart) and 2 Ba at 3.22 Å", "O2, O3, O4 and O5": "2 Ge at 1.74 to 1.90 Å (120 to 126° apart) and 1 Ba at 2.73 to 3.03 Å"}, "shortest_distances_of_other_pairs_Å": {"Ge–Ge": 3.14, "Ba–Ge": 3.86}, "lowest_mixture_of_other_formulas": [{"formula": "GeO2", "space_group": "P4_2/mnm", "share_of_atoms": 0.643, "formation_energy_eV_per_atom": -1.818, "structure_is_from": "the Materials Project"}, {"formula": "BaGeO3", "space_group": "C2/c", "share_of_atoms": 0.357, "formation_energy_eV_per_atom": -2.502, "structure_is_from": "OQMD"}], "energy_above_that_mixture_meV_per_atom": -35}, "measured": ["Measured on BaGe4O9 (hexagonal): density 5.09 g/cm³.", "Measured on BaGe4O9 (P3): volume 13.17 Å³/atom (diffraction)."], "notes_on_the_results": {"notes": ["Through its 10 O, Ba shares edges with 5 Ge, and corners with 2 Ba and 10 Ge. Through their 6 O, Ge1 and Ge2 each share edges with 3 Ba, and corners with 6 Ge (Ge–O–Ge 120 to 126°). Through its 4 O, Ge3 shares corners with 4 Ba and 4 Ge (Ge–O–Ge 120 to 123°). Through its 4 O, Ge4 shares an edge with 1 Ba, and corners with 3 Ba and 4 Ge (Ge–O–Ge 121 to 126°).", "The relaxed crystal is itself among the listed phases, one from the Materials Project, and the Materials Project or the COD lists a sample in its space group.", "No moments survive from a start with parallel spins.", "The band gap is direct, at Γ."]}, "run_times": {"relaxation_and_ground_state": ["The learned potential PET-MAD, first guess at the structure, which DFT may not use (42 atoms): 14 s on 4 vCPUs (AMD EPYC).", "r²SCAN single point, 2 runs (42 atoms): 16 s (20 k-points, spin-polarised) and 24 s (96 k-points) on 16 vCPUs (AMD EPYC).", "r²SCAN relaxation (42 atoms, 20 k-points, 5 steps): 17 s on 16 vCPUs (AMD EPYC).", "r²SCAN single point with band energies (42 atoms, 20 k-points, bands at 28 k-points): 28 s on 16 vCPUs (AMD EPYC).", "r²SCAN single point with band energies (42 atoms, 20 k-points, bands at 3 k-points): 22 s on 4 vCPUs (AMD EPYC).", "Together these used 25 vCPU-minutes."]}}